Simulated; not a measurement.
{"formula": "Y3PtSe2", "space_group": "Fddd", "property": "plasma frequency and Fermi velocity", "method": {"name": "r²SCAN", "program": "The DFT code and BoltzTraP2 26.3.1", "known_error": "In our tests on 28 metals, its plasma frequencies missed the measured ones by 13% in the median and were mostly too high, most of all in the magnets Fe and FeSn, at 1.7 and 2.6 times the measured."}, "notes": ["BoltzTraP2 interpolated the bands from 485 irreducible k-points. The sums over the Fermi surface are at 300 K, without spin–orbit coupling. The plasma frequency is Drude's, unscreened. All electrons are taken to have one mean free path λ, which isn't calculated. Correlations that make electrons heavier are left out."], "structure": {"origin_choice": 2, "cell": {"a": 8.395, "b": 11.615, "c": 24.256}, "sites": [["Y", "16e", 0.3605, 0.125, 0.125], ["Y", "32h", 0.1177, 0.3655, 0.2117], ["Pt", "16g", 0.125, 0.125, 0.0416], ["Se", "16g", 0.125, 0.125, 0.3777], ["Se", "16g", 0.125, 0.125, 0.5445]], "relaxed_in": "r²SCAN", "starting_structure": "a calculated one from the Alexandria database"}, "values": {"plasma_frequency_eV": 1.84, "rms_fermi_velocity_1e5_m_per_s": 2.62, "resistivity_times_mean_free_path_1e-16_ohm_m2": 39.8, "lowest_plasma_frequency_eV": 1.66, "highest_plasma_frequency_eV": 2.09, "resistivity_times_mean_free_path_along_best_axis_1e-16_ohm_m2": 32.3, "resistivity_times_mean_free_path_along_worst_axis_1e-16_ohm_m2": 47.9}, "ground_state": {"method": "r²SCAN", "program": "dft", "energy_above_hull_meV_per_atom": 30, "magnetic_order": "none"}, "notes_on_the_results": {"notes": ["The plasma frequency is 2.09 eV along a, 1.76 along b and 1.66 along c, with a root mean square of 1.84. On their own k-mesh, these sums have 0.47 states per eV and atom at the Fermi level.", "The resistivity times λ is 32.3 × 10⁻¹⁶ Ω m² along a, 42.3 along b and 47.9 along c, with a harmonic mean of 39.8."]}, "run_times": {"this_property": ["r²SCAN single point with band energies, 7 runs (24 atoms, 96 k-points): from 15 s (bands at 30 k-points) to 3.8 min (bands at 320 k-points) on 16 vCPUs, summing to 14 min.", "BoltzTraP2, band interpolation and Boltzmann transport, 4 runs (24 atoms): from 3 s (10 bands, 30 irreducible k-points) to 4 s (11 bands, 175 irreducible k-points) on 4 vCPUs (AMD EPYC), summing to 14 s.", "Together these used 3.6 vCPU-hours."]}}